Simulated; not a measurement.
{"formula": "Sc2SeO6", "space_group": "P321", "property": "refractive index and optical absorption", "method": {"name": "r²SCAN by independent particles, moved to HSE06's gap, without excitons, local fields, phonons or spin–orbit coupling", "program": "dft", "known_error": "In our tests on 54 crystals with direct gaps over 1.2 eV, it missed the refractive index measured below the gap by 3% on average, while Abbe numbers were about a quarter too high, and absorption near the edge was often only half the measured."}, "notes": ["The remaining notes are on the crystal's structure and ground state.", "The gap in r²SCAN is typically 20 to 30% too narrow, by our tests."], "values": {"refractive_index_at_long_wavelengths": 1.98, "electronic_permittivity": 3.91, "refractive_index_at_589_nm": 2.01, "refractive_index_at_589_nm_by_polarisation": {"across c": 2.02, "along c": 1.99}, "birefringence_at_long_wavelengths": 0.026, "birefringence_at_589_nm": 0.029, "abbe_number": 39, "onset_of_direct_absorption_at_1_per_μm_eV": 4.7, "onset_above_band_gap_eV": 0.46, "onset_of_direct_absorption_at_10_per_μm_eV": 5.32, "direct_absorption_at_589_nm_per_μm": 0, "efficiency_of_an_ideal_solar_cell_0.5_μm_thick_by_direct_absorption_percent": 0.0}, "structure": {"cell": {"a": 8.476, "c": 4.795}, "sites": [["Sc", "3e", 0.3742, 0, 0], ["Sc", "3f", 0.7096, 0, 0.5], ["Se", "1a", 0, 0, 0], ["Se", "2d", "1/3", "2/3", 0.4982], ["O", "6g", 0.0861, 0.201, 0.2087], ["O", "6g", 0.1336, 0.5844, 0.2846], ["O", "6g", 0.2268, 0.4654, 0.7129]], "relaxed_in": "r²SCAN", "starting_structure": "a guess, made by putting other elements into another crystal's structure, and relaxing or resizing it with learned potentials"}, "ground_state": {"method": "r²SCAN", "program": "dft", "energy_above_hull_meV_per_atom": 31, "magnetic_order": "none"}, "notes_on_the_results": {"notes": ["Every transition is moved up by 1.28 eV, which makes the least direct gap 4.36 eV, as in HSE06. The band gap in HSE06 is 4.24 eV, and without phonons nothing is absorbed between the two.", "The transition across r²SCAN's least direct gap, at Γ, is forbidden or nearly so: its Kane energy 2|p|²/m is under 0.01 eV. The first transition at that point whose mean Kane energy is 1 eV or more lies 1.52 eV higher.", "Direct absorption that is under 1 per μm, but can still matter in a thick piece, begins at the least direct gap of 4.36 eV.", "The polarisations' onsets lie close together: their spread, from where one reaches 1 per μm to where all do, is 0.08 eV.", "Up to 11 eV, the mean ε₂, smoothed by 0.1 eV, has a peak of 4.9 at 8.8 eV.", "The onsets share the error of HSE06's gap. In our tests on crystals other than halides to which it gave 4 to 6 eV, HSE06 missed 14 measured band gaps by 0.4 eV on average, nearly always too narrow, and 28 edges of absorption by as much, either way."]}, "run_times": {"this_property": ["HSE06 single point with band energies (27 atoms, 36 k-points, bands at 3 k-points): 63 s on 16 vCPUs (AMD EPYC).", "r²SCAN single point with independent-particle optics, 2 runs (27 atoms, 72 k-points): 35 s (1 k-point for the optics, 70 empty bands) and 19 min (100 empty bands, k·p interpolation between the k-points) on 4 vCPUs (AMD EPYC).", "Together these used 97 vCPU-minutes."]}}